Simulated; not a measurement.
{"material": "amorphous Nb₀.₉Zr₀.₁O₂.₄₅ on monolayer WS₂", "family": "amorphous insulators on monolayer channels", "design": {"channel": "WS2", "host": "Nb", "guest": "Zr", "share": 0.1, "nitrogen": 0}, "what": "one periodic stack of amorphous Nb₀.₉Zr₀.₁O₂.₄₅ and monolayer WS₂, with two interfaces", "formula": "Nb28W12Zr3H8O80S24", "method": "A stack is periodic, with one perfect trigonal prismatic sheet of 12 formula units between the two faces of a film of the insulator. The film was melted and quenched alone by the learned potential PET-MAD, with every mass set to 25 u, and four hydrogens on each face, which extra anions balance (two H₂O in an oxide). Restraints kept it within 21 Å, the anions apart, and each hydrogen on an anion near its face. That potential, with D3's dispersion, laid the sheet on the film and set the stack's height. Then r²SCAN+rVV10 relaxed its atoms for up to about eight steps at Γ, and r²SCAN at one other k-point lined up the sheet and the film's middle by the potentials at their atoms. The insulator's edges are medians over 6 cells of the glass alone, which PET-MAD quenched and r²SCAN relaxed. They are from PBE0 with 1/ε∞ of exact exchange, in one snapshot of PET-MAD's zero-point and 300 K vibrations. The sheet is cut from the 2H crystal, as r²SCAN+rVV10 relaxes that. Its edges are the free sheet's in HSE06, each moved as spin–orbit coupling moves r²SCAN's. The code is our DFT code, but for the crystal, the spin–orbit shifts and the glass's ε∞, which are VASP's.", "check_against_measurements": {"summary": "This method failed its check, against 20 barriers for holes by photoemission on MoS₂ and WS₂ of one or more layers. A change of insulator was 1.31 eV off (root mean square), where 0.5 was allowed and predicting no change gives 1.28. The values were 1.0 eV off, and the worst, one each of TiO₂ and ZnO, 2.5 eV. Three changes of channel on silica were 0.95 eV off, against 0.57. Six conduction edges by internal photoemission were from 0.4 eV too low to 1.4 eV too high. These figures are from before hydrogen was tethered to the anions in the melt. The channel's gap, which the barrier for electrons subtracts, is unchecked, as are the density, the permittivity and the bonds.", "properties": {}}, "caveats": ["The barriers rest on the dipoles of the film's faces, which the potential and the assumed amount of hydrogen set, and the standard errors leave that out. The potential feels no long-range field, and nothing keeps a film unpolarised. So a stack's barriers are for the film's middle, between faces whose own can differ by 2 eV. An insulator that is grown on a sheet may meet it quite differently, and its screening of the sheet's gap isn't included.", "A stack has a gap if r²SCAN gives it over 0.3 eV at its one k-point. The others are averaged in, and the mean is unsound if they are the majority.", "By our own rule, a cell is partly crystallised if its cations' strongest Bragg peak is over half a perfect crystal's. Glassy ones have 0.15 to 0.4 of it, and some lie between.", "The hybrid's gaps of these glasses can miss those of real films by about 2 eV either way. Silica's is 9.9 eV against a measured 8.9 (Afanas'ev and Stesmans, 2000).", "The quick quench leaves defects in some films, such as molecules of water, or silicon with under four anions."], "this_stack": {"electron_barrier_ev": 0.313, "hole_barrier_ev": 2.973, "r2scan_gap_at_one_k_point_ev": 1.834}, "mean_of_all_stacks": {"electron_barrier_ev": 0.109, "hole_barrier_ev": 3.181, "percent_with_a_gap": 100.0}, "partly_crystallised": false, "strongest_bragg_peak_of_the_cations": 0.272, "closest_pair_across_without_hydrogen": {"atoms": "S–O", "angstrom": 2.89}, "hydrogens_on_no_anion": 0, "oxygens_with_two_or_more_hydrogens": 2, "quench_ps": 15.0, "structure_from_learned_potential": {"lattice_angstrom": [[10.97, 0.0, 0.0], [-5.485, 9.5, 0.0], [0.0, 0.0, 26.115]], "sites_fractional": [["W", 0.172, 0.6652, 0.0673], ["S", 0.838, 0.3313, 0.0078], ["S", 0.8393, 0.3327, 0.1276], ["W", 0.3384, 0.9987, 0.067], ["S", 0.0056, 0.6656, 0.0077], ["S", 0.0058, 0.6658, 0.1272], ["W", 0.1729, 0.1655, 0.0664], ["S", 0.8392, 0.8321, 0.0082], ["S", 0.8391, 0.8324, 0.1275], ["W", 0.3387, 0.4988, 0.0669], ["S", 0.0035, 0.1648, 0.0074], ["S", 0.006, 0.1654, 0.1259], ["W", 0.5052, 0.8324, 0.0678], ["S", 0.1716, 0.4986, 0.0077], ["S", 0.1724, 0.4988, 0.127], ["W", 0.5049, 0.3318, 0.0667], ["S", 0.1712, 0.9974, 0.0071], ["S", 0.1724, 0.9998, 0.1267], ["W", 0.6723, 0.6657, 0.0676], ["S", 0.3388, 0.3333, 0.0067], ["S", 0.3384, 0.3322, 0.1264], ["W", 0.8378, 0.9981, 0.0676], ["S", 0.5067, 0.6669, 0.008], ["S", 0.505, 0.6652, 0.1272], ["W", 0.6716, 0.1661, 0.0682], ["S", 0.3392, 0.8313, 0.0076], ["S", 0.3381, 0.8325, 0.1271], ["W", 0.8385, 0.4985, 0.0674], ["S", 0.5061, 0.1649, 0.0072], ["S", 0.5038, 0.1658, 0.1271], ["W", 0.0058, 0.8323, 0.0677], ["S", 0.6725, 0.4999, 0.0074], ["S", 0.6713, 0.4983, 0.1269], ["W", 0.0051, 0.3326, 0.0673], ["S", 0.6715, 0.0, 0.009], ["S", 0.6719, 0.9993, 0.1278], ["O", 0.9383, 0.5548, 0.7227], ["Nb", 0.0221, 0.3194, 0.8272], ["Zr", 0.0727, 0.6778, 0.4588], ["O", 0.6696, 0.961, 0.5822], ["O", 0.9664, 0.0111, 0.3061], ["O", 0.1954, 0.3436, 0.7095], ["O", 0.2609, 0.2444, 0.7832], ["Nb", 0.6165, 0.0791, 0.7306], ["Nb", 0.1148, 0.3691, 0.6483], ["O", 0.9328, 0.9986, 0.562], ["O", 0.1137, 0.552, 0.5104], ["O", 0.4861, 0.4055, 0.4501], ["O", 0.2072, 0.4661, 0.801], ["O", 0.4845, 0.5672, 0.6342], ["O", 0.5633, 0.1469, 0.2474], ["O", 0.2461, 0.3308, 0.6083], ["O", 0.8184, 0.2593, 0.4959], ["O", 0.4463, 0.7805, 0.5048], ["O", 0.2008, 0.7198, 0.7329], ["Nb", 0.6387, 0.6138, 0.6837], ["O", 0.3376, 0.2643, 0.5321], ["Nb", 0.0576, 0.6362, 0.7858], ["O", 0.4624, 0.0905, 0.6409], ["O", 0.4548, 0.536, 0.8215], ["O", 0.8628, 0.3224, 0.2746], ["O", 0.8632, 0.1716, 0.8734], ["Nb", 0.8513, 0.036, 0.3584], ["Zr", 0.814, 0.9851, 0.6325], ["O", 0.8736, 0.5355, 0.4991], ["Nb", 0.6186, 0.1799, 0.4684], ["O", 0.0278, 0.1385, 0.6473], ["Nb", 0.6733, 0.9769, 0.8574], ["O", 0.7409, 0.5423, 0.6565], ["O", 0.235, 0.658, 0.4294], ["O", 0.085, 0.9884, 0.7753], ["O", 0.9415, 0.9556, 0.4135], ["O", 0.7346, 0.6034, 0.4219], ["O", 0.681, 0.8668, 0.3828], ["Nb", 0.9385, 0.401, 0.5386], ["O", 0.9966, 0.1976, 0.7756], ["O", 0.3468, 0.5252, 0.5386], ["O", 0.9019, 0.962, 0.7169], ["Nb", 0.4759, 0.8871, 0.5652], ["O", 0.4905, 0.0859, 0.3549], ["Nb", 0.9458, 0.9368, 0.4829], ["O", 0.7262, 0.6879, 0.7478], ["O", 0.5769, 0.0419, 0.8973], ["Nb", 0.8373, 0.431, 0.6717], ["Nb", 0.3606, 0.4259, 0.7647], ["O", 0.2542, 0.1635, 0.3917], ["O", 0.0335, 0.2401, 0.2439], ["O", 0.4164, 0.1303, 0.4546], ["O", 0.473, 0.6403, 0.434], ["Nb", 0.8862, 0.8504, 0.7775], ["O", 0.9544, 0.4442, 0.8136], ["O", 0.8073, 0.9088, 0.8248], ["O", 0.5998, 0.312, 0.5209], ["O", 0.7268, 0.7841, 0.6501], ["O", 0.6756, 0.284, 0.699], ["O", 0.4817, 0.8906, 0.7275], ["O", 0.7317, 0.069, 0.3123], ["O", 0.1981, 0.5601, 0.6509], ["Nb", 0.4451, 0.4579, 0.5777], ["O", 0.226, 0.3822, 0.4479], ["Nb", 0.0159, 0.868, 0.2981], ["O", 0.1153, 0.3294, 0.8909], ["O", 0.7397, 0.8491, 0.4881], ["O", 0.337, 0.5984, 0.9092], ["Nb", 0.6822, 0.4875, 0.4855], ["O", 0.4642, 0.1226, 0.7452], ["O", 0.5127, 0.8187, 0.8321], ["O", 0.201, 0.9451, 0.3242], ["O", 0.7289, 0.0673, 0.6806], ["O", 0.5637, 0.085, 0.5363], ["O", 0.4939, 0.4113, 0.718], ["O", 0.866, 0.4394, 0.5974], ["O", 0.2038, 0.051, 0.591], ["O", 0.0251, 0.8458, 0.2335], ["O", 0.2054, 0.6883, 0.8339], ["Nb", 0.6464, 0.1838, 0.3053], ["O", 0.923, 0.1917, 0.3915], ["Nb", 0.3461, 0.7186, 0.6943], ["Nb", 0.5981, 0.8327, 0.4466], ["O", 0.0021, 0.8096, 0.4917], ["O", 0.6001, 0.0117, 0.4415], ["O", 0.3256, 0.92, 0.5605], ["O", 0.4794, 0.3173, 0.6163], ["O", 0.9624, 0.728, 0.8042], ["O", 0.7004, 0.0884, 0.793], ["O", 0.2487, 0.1287, 0.6906], ["O", 0.6935, 0.3477, 0.4278], ["O", 0.4193, 0.6168, 0.7244], ["O", 0.9399, 0.3323, 0.6753], ["Zr", 0.4209, 0.1385, 0.5675], ["Nb", 0.308, 0.2645, 0.4552], ["Nb", 0.3129, 0.0278, 0.3859], ["O", 0.112, 0.1207, 0.4933], ["O", 0.7135, 0.8948, 0.9155], ["O", 0.9677, 0.5628, 0.3973], ["Nb", 0.3533, 0.6368, 0.8445], ["O", 0.6942, 0.3786, 0.3256], ["O", 0.0224, 0.3129, 0.5748], ["Nb", 0.3009, 0.5692, 0.4712], ["Nb", 0.1265, 0.1505, 0.5718], ["Nb", 0.0961, 0.1252, 0.7283], ["O", 0.4213, 0.7942, 0.6296], ["O", 0.6201, 0.5595, 0.5384], ["O", 0.8768, 0.6853, 0.3249], ["O", 0.2039, 0.8715, 0.4235], ["Nb", 0.4432, 0.2096, 0.6871], ["Nb", 0.7985, 0.5284, 0.3711], ["H", 0.0186, 0.1574, 0.2631], ["H", 0.885, 0.4081, 0.2571], ["H", 0.9262, 0.2873, 0.2614], ["H", 0.0244, 0.2123, 0.2083], ["H", 0.9021, 0.176, 0.907], ["H", 0.5654, 0.0969, 0.9236], ["H", 0.77, 0.8517, 0.9095], ["H", 0.2022, 0.41, 0.9031]]}, "structure_after_r2scan": {"lattice_angstrom": [[10.97, 0.0, 0.0], [-5.485, 9.5, 0.0], [0.0, 0.0, 26.115]], "sites_fractional": [["W", 0.1672, 0.6662, 0.0706], ["S", 0.8333, 0.3327, 0.0107], ["S", 0.8345, 0.3336, 0.131], ["W", 0.3339, 0.9995, 0.0704], ["S", 0.0007, 0.6665, 0.0106], ["S", 0.0008, 0.6663, 0.1309], ["W", 0.168, 0.1664, 0.0699], ["S", 0.8344, 0.8328, 0.0112], ["S", 0.8341, 0.8329, 0.1311], ["W", 0.334, 0.4999, 0.0703], ["S", 0.9991, 0.1654, 0.0104], ["S", 0.0013, 0.1661, 0.1298], ["W", 0.5005, 0.8331, 0.071], ["S", 0.1667, 0.4995, 0.0105], ["S", 0.1675, 0.4996, 0.1306], ["W", 0.5004, 0.3332, 0.0702], ["S", 0.1671, 0.9989, 0.0102], ["S", 0.1684, 0.0009, 0.1304], ["W", 0.6673, 0.6663, 0.071], ["S", 0.3342, 0.3338, 0.0098], ["S", 0.3338, 0.3329, 0.1303], ["W", 0.8328, 0.9989, 0.0709], ["S", 0.5017, 0.6674, 0.0108], ["S", 0.5002, 0.6658, 0.1309], ["W", 0.667, 0.1666, 0.0713], ["S", 0.3343, 0.8325, 0.0105], ["S", 0.3334, 0.8332, 0.1308], ["W", 0.8341, 0.4999, 0.0707], ["S", 0.5012, 0.1662, 0.0104], ["S", 0.4994, 0.1666, 0.1305], ["W", 0.0012, 0.8332, 0.071], ["S", 0.6678, 0.5004, 0.0106], ["S", 0.6668, 0.4989, 0.1308], ["W", 0.0005, 0.3334, 0.0705], ["S", 0.6666, 0.0007, 0.0116], ["S", 0.6669, 0.9998, 0.1315], ["O", 0.9426, 0.5577, 0.7205], ["Nb", 0.0263, 0.3188, 0.8258], ["Zr", 0.0752, 0.6728, 0.4572], ["O", 0.6625, 0.9383, 0.5778], ["O", 0.9791, 0.0268, 0.3076], ["O", 0.1952, 0.3368, 0.7083], ["O", 0.2619, 0.2413, 0.7844], ["Nb", 0.6208, 0.0781, 0.7271], ["Nb", 0.1102, 0.3617, 0.6477], ["O", 0.9335, 0.9956, 0.5601], ["O", 0.1187, 0.5497, 0.5093], ["O", 0.4883, 0.4018, 0.4508], ["O", 0.2087, 0.4707, 0.7965], ["O", 0.4847, 0.5678, 0.6308], ["O", 0.5644, 0.1522, 0.2494], ["O", 0.2451, 0.3271, 0.6063], ["O", 0.8207, 0.2579, 0.4968], ["O", 0.4382, 0.7719, 0.4995], ["O", 0.2089, 0.7129, 0.7326], ["Nb", 0.6312, 0.6119, 0.6851], ["O", 0.3374, 0.2563, 0.5318], ["Nb", 0.0607, 0.6334, 0.7851], ["O", 0.4608, 0.0859, 0.6399], ["O", 0.4535, 0.5332, 0.82], ["O", 0.8634, 0.3405, 0.2735], ["O", 0.8665, 0.1757, 0.8715], ["Nb", 0.8591, 0.0471, 0.3589], ["Zr", 0.8102, 0.9796, 0.6289], ["O", 0.8773, 0.533, 0.4984], ["Nb", 0.6215, 0.1788, 0.4687], ["O", 0.0264, 0.1332, 0.6466], ["Nb", 0.6746, 0.9803, 0.8552], ["O", 0.7335, 0.5387, 0.6573], ["O", 0.2219, 0.6346, 0.4234], ["O", 0.0841, 0.9857, 0.7753], ["O", 0.9425, 0.957, 0.4126], ["O", 0.7324, 0.6039, 0.4229], ["O", 0.6869, 0.8732, 0.3804], ["Nb", 0.9423, 0.402, 0.5381], ["O", 0.0001, 0.196, 0.7743], ["O", 0.3491, 0.5163, 0.5342], ["O", 0.9009, 0.9567, 0.7169], ["Nb", 0.471, 0.8784, 0.5607], ["O", 0.4972, 0.088, 0.3565], ["Nb", 0.9451, 0.9334, 0.4816], ["O", 0.7243, 0.6845, 0.7484], ["O", 0.5784, 0.0515, 0.8914], ["Nb", 0.8366, 0.4347, 0.6703], ["Nb", 0.3568, 0.4202, 0.7643], ["O", 0.2575, 0.1547, 0.3923], ["O", 0.0443, 0.266, 0.2492], ["O", 0.4186, 0.127, 0.4572], ["O", 0.4721, 0.6374, 0.4284], ["Nb", 0.8852, 0.8465, 0.7779], ["O", 0.9565, 0.4417, 0.8115], ["O", 0.8092, 0.9105, 0.8243], ["O", 0.6037, 0.3092, 0.5215], ["O", 0.7233, 0.7825, 0.652], ["O", 0.6763, 0.2827, 0.6974], ["O", 0.489, 0.8888, 0.7236], ["O", 0.7438, 0.0858, 0.3134], ["O", 0.2029, 0.5527, 0.6501], ["Nb", 0.4453, 0.4534, 0.5764], ["O", 0.228, 0.3742, 0.445], ["Nb", 0.0193, 0.8775, 0.2995], ["O", 0.1277, 0.3287, 0.8864], ["O", 0.738, 0.8424, 0.4851], ["O", 0.3375, 0.5951, 0.9069], ["Nb", 0.6855, 0.4854, 0.4854], ["O", 0.4666, 0.118, 0.7436], ["O", 0.5152, 0.8186, 0.8305], ["O", 0.1996, 0.936, 0.3281], ["O", 0.7313, 0.0705, 0.6747], ["O", 0.568, 0.0807, 0.5383], ["O", 0.4896, 0.4048, 0.7163], ["O", 0.8722, 0.4454, 0.5966], ["O", 0.2034, 0.0448, 0.592], ["O", 0.0317, 0.8575, 0.2352], ["O", 0.2043, 0.6867, 0.8342], ["Nb", 0.6508, 0.1938, 0.3065], ["O", 0.9275, 0.1979, 0.3949], ["Nb", 0.3511, 0.7145, 0.6919], ["Nb", 0.5988, 0.8289, 0.443], ["O", 0.0016, 0.8061, 0.488], ["O", 0.6015, 0.009, 0.4425], ["O", 0.3231, 0.9154, 0.5547], ["O", 0.4787, 0.3133, 0.6151], ["O", 0.9655, 0.7251, 0.803], ["O", 0.7062, 0.0867, 0.789], ["O", 0.2479, 0.1251, 0.6906], ["O", 0.6948, 0.3445, 0.4284], ["O", 0.4322, 0.6163, 0.7211], ["O", 0.9389, 0.3328, 0.6743], ["Zr", 0.4224, 0.133, 0.5663], ["Nb", 0.3102, 0.2585, 0.455], ["Nb", 0.3184, 0.0208, 0.387], ["O", 0.1136, 0.1172, 0.4926], ["O", 0.7162, 0.9064, 0.9146], ["O", 0.9639, 0.5689, 0.3947], ["Nb", 0.3551, 0.6371, 0.8427], ["O", 0.6858, 0.3843, 0.3268], ["O", 0.0183, 0.3073, 0.575], ["Nb", 0.3011, 0.5626, 0.4667], ["Nb", 0.1298, 0.146, 0.571], ["Nb", 0.0929, 0.1192, 0.7271], ["O", 0.4124, 0.7932, 0.6266], ["O", 0.624, 0.5564, 0.5382], ["O", 0.8704, 0.6969, 0.3245], ["O", 0.2215, 0.8667, 0.4276], ["Nb", 0.4431, 0.2064, 0.6865], ["Nb", 0.7963, 0.5391, 0.3688], ["H", 0.0336, 0.1838, 0.2676], ["H", 0.8706, 0.4082, 0.2485], ["H", 0.9308, 0.3067, 0.2633], ["H", 0.0382, 0.2402, 0.2134], ["H", 0.9014, 0.1769, 0.9056], ["H", 0.5624, 0.1106, 0.9144], ["H", 0.777, 0.8665, 0.9141], ["H", 0.2071, 0.4124, 0.9019]]}, "definitions": "The barrier for holes is the channel's valence edge less the insulator's, and that for electrons is the insulator's conduction edge less the channel's. By our own rule, the glass's valence edge passes over one filled level for every 20 anions, which in oxides usually puts it 0.2 to 0.7 eV under the highest, and with nitrogen can put it further. Its conduction edge passes over up to as many empty levels that are spread over fewer than ten atoms.", "run_times": ["r²SCAN and HSE06 on the channel in our DFT code, 2 runs (3 to 12 atoms): 22 to 28 s each on 16 vCPUs (AMD EPYC, Intel Xeon).", "melt, quench and vibrations of the glass with PET-MAD, 6 runs (100 atoms): 1,898 to 2,114 s each on 4 vCPUs (AMD EPYC).", "r²SCAN relaxation of the glass in our DFT code, 6 runs (100 atoms): 199 to 458 s each on 16 vCPUs (AMD EPYC).", "levels of the glass in our DFT code, once with HSE06 and twice with dielectric-dependent PBE0, 6 runs (100 atoms): 321 to 491 s each on 16 vCPUs (AMD EPYC, Intel Xeon).", "melt and quench of the film with PET-MAD, 16 runs (119 atoms): 1,903 to 3,352 s each on 4 vCPUs (AMD EPYC).", "relaxation of the sheet on the film with PET-MAD and D3, 16 runs (155 atoms): 372 to 665 s each on 4 vCPUs (AMD EPYC, Intel Xeon).", "r²SCAN+rVV10 relaxation of the stack in our DFT code, 16 runs (155 atoms): 57 to 175 s each on 16 vCPUs (AMD EPYC, Intel Xeon)."]}